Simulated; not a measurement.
{"title": "A matched pair for the selective deposition of Ru: Ru(dmbd)(CO)₃, with Si(nPr)(OMe)₃ as the inhibitor, on Ru(0001) and on SiO₂", "precursor": "Ru(dmbd)(CO)₃ [tricarbonyl(2,3-dimethylbutadiene)ruthenium]", "inhibitor": "Si(nPr)(OMe)₃ [trimethoxy(propyl)silane]", "co-reactant": "H₂ [hydrogen]", "series": ["Selective deposition: each precursor, after Si(nPr)(OMe)₃ [trimethoxy(propyl)silane], on two surfaces. The first is bare Ru(0001), and the second is amorphous SiO₂ with 4.1 OH per nm²", "Selective deposition: Ru(dmbd)(CO)₃ [tricarbonyl(2,3-dimethylbutadiene)ruthenium], after each inhibitor, on two surfaces. The first is bare Ru(0001), and the second is amorphous SiO₂ with 4.1 OH per nm²"], "method": "Plane-wave PAW DFT, on periodic slabs. Learned potentials quenched any glass and proposed the poses and paths, and r²SCAN+rVV10 refined the lowest, so it gives the structures, bond lengths and charges. The other functionals' energies are single points on those structures, with hybrids only where the slab has a gap. A lower pose or path may exist, and only a few sorts of first reaction were searched. On a layer those were up to three sorts at what is left of the surface, and one attack on the inhibitor.", "known_errors": "Such calculations failed our test of whether they predict a measured selectivity. A kinetic rule, which we fixed beforehand, turned their energies into a call of growth on one surface, on the other, or with no selectivity. It was right for 22 of 50 published cases (44%), where always saying “no selectivity” is right for 25. Of the 25 selective cases it got 6 and had 3 backwards, and it called 9 of the other 25 selective. Where all the functionals agreed it was right for 19 of 38. On 24 further cases it got 11, as does that same guess. This tests the slabs, the energies and that rule together, and says nothing of any one energy's accuracy. The simpler comparisons of rates that are given here weren't tested themselves, and neither they nor the methods' agreement should be read as a forecast of whether or where a film grows. Each surface is one small, ideal patch, which is taken to stay as it is. A rate is that of the most reactive site that was found, however scarce, so a face with few such sites can seem as reactive as one with many. Steps, grain boundaries, dirt, later reactions, the precursor's decomposition in the gas and the growth of nuclei are left out, so a ratio of first steps' rates isn't a film's selectivity. This method's transition states missed our check against measurements: r²SCAN+rVV10 put 18 of 19, mostly of small molecules on silicon and metals, lower against the gas than experiments do, and was off by 0.38 eV on average (76% of their mean size, or 3.7 decades in a rate at 250 °C), and rev-vdW-DF2 by 0.30 eV (59%). A second check judged r²SCAN+rVV10's mean errors by pass marks that we fixed beforehand. Its measurements are mostly of small molecules, and its desorptions mostly of weakly bound ones, near 200 K. The 55 free-energy barriers to desorption from metals were 22% off, mostly too high, which passes, but is no better than guessing one value for all (rev-vdW-DF2 was 30% off, mostly too low, and misses). Without Au and Ag r²SCAN+rVV10's error is 32%, which would miss. The 31 on bare oxides and graphite were 18% off, which passes (rev-vdW-DF2 was 29% off, and misses). The 20 prefactors of desorption were 1.5 decades off, mostly too high, which only just passes, but is no better than guessing one value for all. The 16 free-energy barriers to a first reaction on metals were 26% off, mostly too low, which misses (rev-vdW-DF2 was 26% off, mostly too low, and misses). The 14 free-energy barriers to a layer's decomposition on metals were 51% off, mostly too high, which misses, and is no better than guessing one value for all (rev-vdW-DF2 was 50% off, and misses). The worst was four times too high, in a perfect layer that left its fragments no free site, and 3 more layers gave no value. The 10 chances that a precursor reacts at a collision were 4.2 decades off, too high in 8, which misses, and is no better than guessing one value for all (rev-vdW-DF2 was 4.0 decades off, too high in 8, and misses). About half of those references are our estimates from the dose that saturates a face, whereas the calculation is for its best site. The 12 chances that H₂ or CH₄ reacts at a collision with a metal were 1.6 decades off, too high in 12, which passes (rev-vdW-DF2 was 1.0 decades off, too high in 10, and passes). The 43 full layers' densities were 27% off, which misses. On metals the outcome was right for 42 of 43 molecules that react on heating, and 18 of 27 that leave whole, which misses. Another 5 of its slowest cases hadn't ended. No rate was checked for a precursor of Mo, Ru or Hf, on a native oxide, or for any precursor on a layer. The SiO₂ slab isn't in its lowest form. The values here count from the slab as it was prepared, unless they say otherwise.", "definitions": "Energies are electronic ones, in eV, with no zero-point term. A binding energy, a top and a reaction energy count from the surface and the molecule apart, and are negative where they lie lower. A reaction's top is its highest saddle, or what stands in for one, and its products may lie higher still. Its barrier is that top above the whole molecule's bound state, as it's given. No barrier was searched between that state and the gas or a path's start, so the desorption barrier is taken as the binding's size. A reaction's values are those of the site where its path was followed, and its product may lie lower at another. A table of the fastest reaction's rates takes each method's own fastest at each temperature. But on a layer each reaction's way in from the gas was followed too, and gives the top where it's the harder step. A layer's loss counts from the intact layer, with any co-reactant apart. It's that of one of the better-held molecules, so a weaker one may go sooner, and the last ones later. A method that has no value for it is given r²SCAN+rVV10's in the fates. Those and the uptakes are a freshly dosed layer's, before any co-reactant. A star marks what is bound to the surface, and ·H a molecule or ligand that has taken up a hydrogen.", "rates": {"about": "Rates are by transition-state theory, from each named method's energies on r²SCAN+rVV10's structures, with a value for each temperature. The spread is the range of the methods' logarithms. rev-vdW-DF2 and optB88-vdW are close kin, so their agreement shows little. Gases are ideal, with their translation, rigid rotation, symmetry number and spin. Calculated vibrations are r²SCAN+rVV10's harmonic ones, of the whole molecule and of the surface's light atoms that it engages. A small imaginary one counts as real, and any under 50 cm⁻¹ is raised to that. Estimated vibrations come from a rule of ours, which turns a gas's rigid motions into soft vibrations and is fitted to calculated ones, so their prefactors are only typical ones. On 919 calculated states, most of them outside that fit, it misses the free energy's thermal part by 12% on average (about 13-fold in a rate at 280 °C), and by far more with bulky ligands, so it's shifted to match a like calculated state where there is one. For a bulky precursor that is bonded or reacting on an insulator's layer, that shift instead comes from fits of ours to how tightly its structure is held, made on about 4,000 calculated states. With each face left out in turn, they miss those states' thermal part by 5% on average (about threefold in a rate at 250 °C). They're less sure in the most crowded states, and at a top that is no saddle. On a conductor's layer the same fits are used, and are less sure, since they were made on insulators. They're corrected there by half of their mean miss on the clean face, for that precursor or else for others. Every site is taken to cover 0.2 nm², to match the calculated one, to ignore its neighbours and to trap each molecule that strikes it while it's empty. Desorption follows from that by detailed balance. “At once” marks a constant over kT/h, about 10¹³ s⁻¹, where this theory fails and no spread is given. A reaction's rate is how fast an unreacted site is converted for good, if that were its only reaction. A product can fall back until its by-product leaves, or until a further step uses it up, which is assumed to take a second. Only the time that a site spends unreacted is counted, so a rate can exceed that step's. A reaction with no barrier, whose product lies below the bound molecule, is taken straight from the gas, with no wait as that molecule, so its rate is an upper limit. A layer's group that leaves as a molecule counts as lost only once it's in the gas. An H atom that splits off an arriving molecule on a metal is assumed not to return. The rate includes the wait for a molecule, so it can't exceed the collisions, and methods that all reach that limit may still differ on the barrier. Tunnelling, other conformers and a weakly bound molecule's free gliding are left out, so the spread isn't the whole error. These are single steps on an ideal face, and not rates of growth.", "celsius": [150, 250, 350], "pressures_Pa": {"precursor": 10, "inhibitor": 100, "co-reactant": 100}}, "surfaces": {"Ru(0001)": {"is": "bare Ru(0001)", "work_function_eV": {"r²SCAN+rVV10": 5.15}}, "SiO₂": {"is": "amorphous SiO₂ with 4.1 OH per nm²", "note": "This is one patch of 1.5 nm² of one glass, whose sites differ from each other and from other patches'. It has strained small rings, and hollows about 5 Å deep.", "slab's_band_edges_from_the_vacuum_eV": {"r²SCAN+rVV10": {"highest_filled": -8.15, "lowest_empty": -1.93}, "HSE06-D3(BJ)": {"highest_filled": -9.09, "lowest_empty": -1.75}}}}, "precursor_on_the_clean_surfaces": {"Ru(0001)": {"whole_molecule": {"held_by": "9 bonds between its C and the face's Ru, 3 bonds between its O and the face's Ru and 3 bonds between its Ru and the face's Ru", "shortest_distances_Å": {"its C to the face's Ru": 2.13, "its O to the face's Ru": 2.13, "its Ru to the face's Ru": 2.76}, "its_most_stretched_bond": "C–O, by 9%", "bader_charge_of_the_bound_molecule_e": -1.48, "binding_energy_eV": {"r²SCAN+rVV10": -4.14, "rev-vdW-DF2": -3.49, "optB88-vdW": -3.22, "spread": "0.92 eV (22%)"}, "vibrations": "calculated", "desorption": {"log10_prefactor_per_second_at_250_C": 20.8, "log10_rate_constant_per_second": {"r²SCAN+rVV10": [-28.4, -19.0, -12.6], "rev-vdW-DF2": [-20.7, -12.7, -7.4], "optB88-vdW": [-17.4, -10.1, -5.1], "spread": [11.0, 8.9, 7.5]}}}, "fastest_reaction_by_r²SCAN+rVV10_at_250_C": {"equation": "Ru(dmbd)(CO)₃ → Ru(dmbd)(CO)₂* + CO*", "doubts": ["Some of these results are doubtful; see the notes after them."], "sort": "scission of its Ru–CO bond", "bader_charge_of_the_gas's_atoms_at_its_end_e": -1.04, "reaction_energy_eV": {"r²SCAN+rVV10": -4.6, "rev-vdW-DF2": -3.95, "optB88-vdW": -3.8, "spread": "0.80 eV (17%)"}, "vibrations": "calculated", "notes_on_the_results": {"doubts": ["No barrier was found on the path to its product, so its rate is an upper limit.", "Its reaction energy is that of a lower form of the product, to which no way was calculated."]}}, "other_reactions": [{"equation": "Ru(dmbd)(CO)₃ → C₉H₉O₃Ru* + H*, by C–H scission", "doubts": ["Some of these results are doubtful; see the notes after them."], "r²SCAN+rVV10": {"reaction_energy_eV": -4.82}, "notes_on_the_results": {"doubts": ["In its product's settled form a further bond (Ru–C) is 43% longer than in the gas, and so has all but parted.", "Its reaction energy is that of a lower form of the product, to which no way was calculated."]}}]}, "SiO₂": "It isn't given here."}, "inhibitor_on_the_clean_surfaces": {"Ru(0001)": {"whole_molecule": {"held_by": "2 bonds between its O and the face's Ru", "shortest_distances_Å": {"its O to the face's Ru": 2.26}, "bader_charge_of_the_bound_molecule_e": -0.05, "binding_energy_eV": {"r²SCAN+rVV10": -1.86, "rev-vdW-DF2": -1.43, "optB88-vdW": -1.58, "spread": "0.43 eV (23%)"}, "vibrations": "calculated", "desorption": {"log10_prefactor_per_second_at_250_C": 20.2, "log10_rate_constant_per_second": {"r²SCAN+rVV10": [-1.2, 2.9, 5.6], "rev-vdW-DF2": [3.9, 7.0, 9.1], "optB88-vdW": [2.1, 5.6, 7.9], "spread": [5.1, 4.1, 3.5]}}}, "fastest_reaction_by_r²SCAN+rVV10_at_250_C": {"equation": "Si(nPr)(OMe)₃ → C₆H₁₅O₃Si* + H*, by C–H scission", "doubts": ["Some of these results are doubtful; see the notes after them."], "sort": "scission of one of its C–H bonds", "lengths_at_its_top_Å": {"C–H, parting": 1.5}, "bader_charge_of_the_gas's_atoms_at_its_end_e": -0.64, "reaction_energy_eV": {"r²SCAN+rVV10": -2.33, "rev-vdW-DF2": -1.81, "optB88-vdW": -1.79, "spread": "0.54 eV (23%)"}, "vibrations": "calculated and estimated", "log10_prefactor_per_second_at_250_C": 11.0, "notes_on_the_results": {"doubts": ["By r²SCAN+rVV10 at 250 °C its H could return within a second, so its rate holds only if that H is carried off.", "Its reaction energy is that of a lower form of the product, to which no way was calculated."]}}, "other_reactions": [{"equation": "Si(nPr)(OMe)₃ → Si(nPr)(OMe)₂* + OMe*", "doubts": ["Some of these results are doubtful; see the notes after them."], "r²SCAN+rVV10": {"reaction_energy_eV": -2.34}, "notes_on_the_results": {"doubts": ["At 250 °C its product mostly falls back.", "Its reaction energy is that of a lower form of the product, to which no way was calculated."]}}]}, "SiO₂": {"whole_molecule": {"held_by": "2 hydrogen bonds between its O and the face's H", "shortest_distances_Å": {"its O to the face's H": 1.68}, "bader_charge_of_the_bound_molecule_e": 0.07, "binding_energy_eV": {"r²SCAN+rVV10": -1.42, "rev-vdW-DF2": -1.36, "optB88-vdW": -1.7, "HSE06-D3(BJ)": -1.54, "ωB97M-V": -1.47, "spread": "0.34 eV (24%)"}, "vibrations": "calculated", "desorption": {"log10_prefactor_per_second_at_250_C": 20.5, "log10_rate_constant_per_second": {"r²SCAN+rVV10": [4.8, 7.8, 9.9], "rev-vdW-DF2": [5.6, 8.5, 10.4], "optB88-vdW": [1.5, 5.2, 7.6], "HSE06-D3(BJ)": [3.4, 6.7, 8.9], "ωB97M-V": [4.3, 7.4, 9.5], "spread": [4.1, 3.3, 2.8]}}}, "fastest_reaction_by_r²SCAN+rVV10_at_250_C": {"equation": "O–H* + Si(nPr)(OMe)₃ → O–Si(nPr)(OMe)₂* + MeOH", "sort": "exchange of its OMe with the face's O–H", "lengths_at_its_top_Å": {"O–H, parting": 1.36, "Si–O, parting": 1.78, "H–O, forming": 1.08, "Si–O, forming": 2.09}, "reaction_energy_with_the_by_product_in_the_gas_eV": {"r²SCAN+rVV10": -0.9, "rev-vdW-DF2": -0.85, "optB88-vdW": -1.02, "HSE06-D3(BJ)": -1.0, "ωB97M-V": -0.91, "spread": "0.17 eV (19%)"}, "desorption_barrier_of_the_by_product_eV": {"r²SCAN+rVV10": 0.4, "rev-vdW-DF2": 0.32, "optB88-vdW": 0.43, "HSE06-D3(BJ)": 0.33, "ωB97M-V": 0.39, "spread": "0.11 eV (27%)"}, "vibrations": "calculated", "log10_prefactor_per_second_at_250_C": 12.0}}}, "inhibitor_layers": {"Ru(0001)": {"form": "a layer of SiC₆H₁₅O₃ from Si(nPr)(OMe)₃, held by C–Ru and O–Ru bonds (Si(nPr)(OMe)₃ → SiC₆H₁₅O₃* + ½ H₂)", "molecules_in_the_cell": 3, "molecules_per_nm2": 1.9, "height_Å": 6.3, "bonds_to_the_face": {"C–Ru": {"for_each_molecule": 1.0, "mean_Å": 2.18}, "O–Ru": {"for_each_molecule": 2.0, "mean_Å": 2.29}}, "share_of_the_face_hidden_from_above": 0.91, "widest_opening_from_above_Å": 1.5, "widest_opening_with_one_missing_Å": 5.5, "energy_of_adding_the_first_eV": {"r²SCAN+rVV10": -1.76, "rev-vdW-DF2": -1.34, "optB88-vdW": -1.39, "spread": "0.42 eV (24%)"}, "loss_by_heat": {"equation": "C₆H₁₅O₃Si* → C₆H₁₄O₃Si + H*", "doubts": ["Some of these results are doubtful; see the notes after them."], "note": "In r²SCAN+rVV10 its top is crossed far faster than this, and the rate is set by the escape of what leaves.", "reaction_energy_with_the_by_product_adsorbed_eV": {"r²SCAN+rVV10": -0.1, "rev-vdW-DF2": -0.06, "optB88-vdW": 0.03, "spread": "0.13 eV (130%)"}, "reaction_energy_with_the_by_product_in_the_gas_eV": {"r²SCAN+rVV10": 2.07, "rev-vdW-DF2": 1.68, "optB88-vdW": 1.92, "spread": "0.39 eV (19%)"}, "vibrations": "calculated", "log10_rate_per_molecule_per_second": {"r²SCAN+rVV10": [-3.8, 1.1, 4.4], "rev-vdW-DF2": [1.3, 5.2, 7.8], "optB88-vdW": [-0.5, 3.7, 6.5], "spread": [5.1, 4.1, 3.4]}, "notes_on_the_results": {"doubts": ["The layer is crowded, in that its weakest molecule gains 0.7 eV less than a lone one in r²SCAN+rVV10. Any one molecule's loss can relieve that, so a fast loss may only thin the layer.", "Its molecules also rest on the face by a fully bonded N, O or S. Scissions at that atom weren't searched, so the layer may go far sooner than this."]}}}, "SiO₂": {"form": "a layer of SiC₅H₁₃O₂ from Si(nPr)(OMe)₃, held by Si–O bonds, in place of some of the face's H (Si(nPr)(OMe)₃ + H* → SiC₅H₁₃O₂* + CH₄O)", "molecules_in_the_cell": 4, "molecules_per_nm2": 2.8, "height_Å": 4.7, "bonds_to_the_face": {"Si–O": {"for_each_molecule": 1.0, "mean_Å": 1.64}}, "hydrogen_bonds": {"the face's O–H to its O": {"for_each_molecule": 0.2, "mean_Å": 1.66}}, "share_of_the_face_hidden_from_above": 0.97, "widest_opening_from_above_Å": 0.7, "widest_opening_with_one_missing_Å": 4.2, "face's_protons_left_in_the_cell": {"O–H": 2}, "energy_of_adding_the_first_eV": {"r²SCAN+rVV10": -0.97, "rev-vdW-DF2": -0.94, "optB88-vdW": -1.12, "HSE06-D3(BJ)": -1.1, "ωB97M-V": -1.0, "spread": "0.18 eV (19%)"}, "loss_by_heat": {"equation": "C₅H₁₃O₂Si* + H* → C₃H₈ + C₂H₆O₂Si*", "doubts": ["The step C₅H₁₃O₂Si* + H* → C₃H₈ + C₂H₆O₂Si* uses up a cell's 2 remaining acidic H, so by itself it can take at most 2 of its 4 molecules, and only thins the layer.", "Some of these results are doubtful; see the notes after them."], "reaction_energy_with_the_by_product_in_the_gas_eV": {"r²SCAN+rVV10": -0.63, "rev-vdW-DF2": -0.66, "optB88-vdW": -0.49, "HSE06-D3(BJ)": -0.66, "ωB97M-V": -0.55, "spread": "0.17 eV (27%)"}, "vibrations": "calculated", "log10_rate_per_molecule_per_second": {"r²SCAN+rVV10": [-17.2, -11.5, -7.6], "rev-vdW-DF2": [-16.5, -10.9, -7.1], "optB88-vdW": [-17.7, -11.9, -8.0], "HSE06-D3(BJ)": [-17.9, -12.1, -8.1], "ωB97M-V": [-19.4, -13.3, -9.1], "spread": [2.9, 2.4, 2.0]}, "notes_on_the_results": {"doubts": ["A stretch of its way has no located saddle, and a higher one may lie there.", "The step C₅H₁₃O₃Si* + H* → C₅H₁₄O₃Si uses up a cell's 2 remaining acidic H, so by itself it can take at most 2 of its 4 molecules, and only thins the layer.", "The layer is crowded, in that its weakest molecule gains 0.3 eV less than a lone one in r²SCAN+rVV10. Any one molecule's loss can relieve that, so a fast loss may only thin the layer."]}}, "loss_by_H₂": {"equation": "C₅H₁₃O₂Si* + H₂ → C₅H₁₄O₂Si + H*", "doubts": ["Some of these results are doubtful; see the notes after them."], "reaction_energy_with_the_by_product_in_the_gas_eV": {"r²SCAN+rVV10": 2.1, "rev-vdW-DF2": 1.87, "optB88-vdW": 2.33, "HSE06-D3(BJ)": 1.99, "ωB97M-V": 2.19, "spread": "0.46 eV (22%)"}, "vibrations": "calculated", "log10_rate_per_molecule_per_second": {"r²SCAN+rVV10": [-28.0, -22.1, -18.1], "rev-vdW-DF2": [-27.4, -21.6, -17.6], "optB88-vdW": [-28.2, -22.2, -18.2], "HSE06-D3(BJ)": [-28.0, -22.1, -18.0], "ωB97M-V": [-29.0, -22.9, -18.7], "spread": [1.6, 1.3, 1.1]}, "notes_on_the_results": {"doubts": ["This is of H₂'s binding. No bound state of the whole molecule was found.", "The layer is crowded, in that its weakest molecule gains 0.3 eV less than a lone one in r²SCAN+rVV10. Any one molecule's loss can relieve that, so a fast loss may only thin the layer."]}}, "notes_on_the_results": {"doubts": ["By r²SCAN+rVV10 this form wouldn't be taken up in 100 s at 100 Pa and then stay for a second, between 100 and 300 °C, so the layer may not form."]}}}, "precursor_on_a_full_layer": {"Ru(0001)": {"note": "These take the layer as given, though r²SCAN+rVV10 doesn't show it to stay at 250 or 350 °C.", "cell": "1.57 nm², with 175 atoms in the slab and its layer, 2×2 k-points and a cutoff of 540 eV", "whole_molecule": {"held_by": "no bond or hydrogen bond, going by distances", "shortest_distances_Å": {"its O to an inhibitor's H": 2.42}, "height_of_its_Ru_above_the_undisturbed_layer's_highest_heavy_atom_Å": 1.6, "bader_charge_of_the_bound_molecule_e": -0.02, "binding_energy_eV": {"r²SCAN+rVV10": -0.56, "rev-vdW-DF2": -0.42, "optB88-vdW": -0.67, "spread": "0.25 eV (45%)"}, "vibrations": "estimated", "desorption": {"log10_rate_constant_per_second": {"r²SCAN+rVV10": ["at once", "at once", "at once"], "rev-vdW-DF2": ["at once", "at once", "at once"], "optB88-vdW": [11.8, "at once", "at once"]}}}, "fastest_reaction_by_r²SCAN+rVV10_at_250_C": {"equation": "Ru(dmbd)(CO)₃ → C₉H₉O₃Ru* + H*, by C–H scission", "doubts": ["Some of these results are doubtful; see the notes after them."], "sort": "scission of one of its C–H bonds", "lengths_at_its_top_Å": {"C–H, parting": 1.56}, "reaction_energy_eV": {"r²SCAN+rVV10": 0.13, "rev-vdW-DF2": 0.53, "optB88-vdW": 0.4, "spread": "0.40 eV (308%)"}, "vibrations": "estimated", "log10_prefactor_per_second_at_250_C": 11.6, "notes_on_the_results": {"doubts": ["By r²SCAN+rVV10 at 250 °C its H could return within a second, so its rate holds only if that H is carried off.", "Its saddle wasn't followed down to the reactants and the products.", "The search moved inhibitors by up to 2.3 Å across the face, and the energies include that. No barrier to those moves was calculated, so the layer may block more than this shows."]}}, "other_reactions": [{"equation": "[C₆H₁₅O₃Si]* + Ru(dmbd)(CO)₃ → [C₆H₁₅O₃Si]Ru(dmbd)(CO)₂* + CO, where the inhibitor's group is in square brackets", "r²SCAN+rVV10": {"reaction_energy_with_the_by_product_in_the_gas_eV": 1.22}}]}, "SiO₂": {"note": "These take the layer as given, though r²SCAN+rVV10 doesn't show it to stay at 150 or 250 or 350 °C.", "whole_molecule": {"held_by": "no bond or hydrogen bond, going by distances", "shortest_distances_Å": {"its H to an inhibitor's O": 2.4}, "height_of_its_Ru_above_the_undisturbed_layer's_highest_heavy_atom_Å": 2.5, "bader_charge_of_the_bound_molecule_e": 0.0, "binding_energy_eV": {"r²SCAN+rVV10": -0.6, "rev-vdW-DF2": -0.55, "optB88-vdW": -0.78, "HSE06-D3(BJ)": -0.61, "ωB97M-V": -0.67, "spread": "0.23 eV (38%)"}, "vibrations": "estimated", "desorption": {"log10_rate_constant_per_second": {"r²SCAN+rVV10": [12.6, "at once", "at once"], "rev-vdW-DF2": ["at once", "at once", "at once"], "optB88-vdW": [10.5, 12.0, 13.0], "HSE06-D3(BJ)": [12.5, "at once", "at once"], "ωB97M-V": [11.8, "at once", "at once"]}}}, "fastest_reaction_by_r²SCAN+rVV10_at_250_C": {"equation": "[C₅H₁₃O₂Si]* + Ru(dmbd)(CO)₃ → [C₅H₁₃O₂Si]Ru(dmbd)(CO)₂* + CO, where the inhibitor's group is in square brackets", "sort": "an attack at a lone pair of the inhibitor's O", "lengths_at_its_top_Å": {"Ru–C, parting": 2.86, "Ru–O, forming": 2.67}, "reaction_energy_with_the_by_product_in_the_gas_eV": {"r²SCAN+rVV10": 1.45, "rev-vdW-DF2": 1.54, "optB88-vdW": 1.22, "HSE06-D3(BJ)": 1.47, "ωB97M-V": 1.09, "spread": "0.45 eV (31%)"}, "desorption_barrier_of_the_by_product_eV": {"r²SCAN+rVV10": 0.1, "rev-vdW-DF2": 0.09, "optB88-vdW": 0.13, "HSE06-D3(BJ)": 0.11, "ωB97M-V": 0.1, "spread": "0.04 eV (40%)"}, "vibrations": "estimated", "log10_prefactor_per_second_at_250_C": 12.8}}}, "precursor_on_a_layer_with_one_molecule_missing": {"Ru(0001)": {"note": "These take the layer as given, though r²SCAN+rVV10 doesn't show it to stay at 250 or 350 °C.", "cell": "1.57 nm², with 150 atoms in the slab and its layer, 2×2 k-points and a cutoff of 540 eV", "not_searched": ["No further reaction was searched, since in the learned potential the precursor reacts freely with the face itself."], "whole_molecule": "No adsorbed state in which it stays whole is given.", "other_reactions": [{"equation": "Ru(dmbd)(CO)₃ → its products* (Ru–C parted)", "doubts": ["Some of these results are doubtful; see the notes after them."], "notes_on_the_results": {"doubts": ["No barrier was found.", "That nothing hinders its way from the gas is the learned potential's finding alone."]}}], "notes_on_the_results": {"doubts": ["No sound bound state of the whole precursor was found, but a pose reacted as DFT relaxed it."]}}}, "comparison": {"about": "These are calculated steps on ideal slabs, and no forecast of whether or where a film grows, even where the methods agree. A rule that we built on such steps called 22 of 50 published cases of selective deposition rightly (44%), where always saying “no selectivity” gets 25. What follows comes from the same states as the rates above. The precursor's uptake is how often an empty site gains it for at least a second. Where the bound molecule stays that long, every collision is assumed to count, less any that a calculated saddle before that state turns back. Otherwise it's the collisions times the chance of its likeliest reaction that leaves its central atom there. It has a range where a product can fall back or carry that atom off, or where the whole molecule, if it ignored its neighbours, would fill most sites but leaves within a second, as the further step that uses that state up takes a second or no time. Where r²SCAN+rVV10 has a by-product leave within that second, its calculated exit is the further step, and gives no range. By our own criterion the inhibitor stays where a lone molecule takes the layer's form within 100 s at 100 Pa, and then can't return to the gas within a second. A form that loses an H to a metal, or an acidic one to a bare metallic nitride's N or a metal's adsorbed O (whose hop to the metal is assumed), stays instead unless it's over 0.2 eV uphill in free energy, with that H adsorbed or gone as H₂ at 0.1 Pa, and always where we lack the H's energy. The layer is then taken to be complete, unless heat removes one of its molecules, or takes one over the top of a scission on a metal (other than a β hydrogen's), within a second, which may only thin it, and the precursor then has no rate. Nor has it where a form that wouldn't last crosses such a top, or loses one of two fragments other than H, sooner than it returns to the gas. Otherwise, where no form stays the surface is taken to be clean, though a few molecules may still break there, and where only another form does, whose layer wasn't calculated, the precursor has no rate. A layer is full by our own cut-off on what a further molecule gains, and a missing molecule's site is as it was before the inhibitor came. Further bonds, cross-links and reactions of a molecule's leftover ligands are left out, and only a few sorts of loss were searched. A form that has given off a by-product is assumed not to return, though on a hydroxylated oxide it might, by taking a neighbouring OH's proton.", "the_inhibitor's_fate": {"Ru(0001)": {"note": "These leave out a possible way of decomposing, which wasn't searched.", "r²SCAN+rVV10": ["stays but loses a further H", "thins or decomposes", "thins or decomposes"], "rev-vdW-DF2": ["thins or decomposes", "thins or decomposes", "thins or decomposes"], "optB88-vdW": ["stays but loses a further H", "thins or decomposes", "thins or decomposes"]}, "SiO₂": {"r²SCAN+rVV10": ["reacts too slowly to stay", "reacts too slowly to stay", "reacts too slowly to stay"], "rev-vdW-DF2": ["reacts too slowly to stay", "reacts too slowly to stay", "reacts too slowly to stay"], "optB88-vdW": ["reacts too slowly to stay", "stays", "stays"], "HSE06-D3(BJ)": ["reacts too slowly to stay", "reacts too slowly to stay", "reacts too slowly to stay"], "ωB97M-V": ["reacts too slowly to stay", "reacts too slowly to stay", "reacts too slowly to stay"]}}, "at_250_C": {"the inhibitor": "By r²SCAN+rVV10, on Ru(0001) the inhibitor thins or decomposes, and on SiO₂ it reacts too slowly to stay. On Ru(0001) heat removes a better-held molecule of the layer in about 10^-1 s (C₆H₁₅O₃Si* → C₆H₁₄O₃Si + H*, +2.1 eV), which may only thin it, as it's crowded. What that leaves can differ from the calculated gap. On SiO₂ the inhibitor would react in about 10^3.2 s, so a longer dose or a slightly lower barrier would leave some of it. By optB88-vdW, on SiO₂ it stays."}}, "run_times": {"about": "Measured hours of all the calculations that this pair draws on, most of which other records share. A card is a GPU.", "programs": ["dft", "dft", "PET-MAD-S 1.6.0", "dft-python", "simple-dftd3 1.7"], "r²SCAN+rVV10": {"core_hours": 2112.91, "card_hours": 1.7}, "rev-vdW-DF2": {"core_hours": 273.94}, "optB88-vdW": {"core_hours": 294.89}, "HSE06-D3(BJ)": {"core_hours": 29.63, "card_hours": 0.14}, "ωB97M-V": {"core_hours": 184.92, "card_hours": 0.25}, "searches, and other runs": {"core_hours": 825.01, "card_hours": 0.21}}}